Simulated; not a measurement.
{"step": "C2H5* → CH3* + CH2*", "face": "Rh(100)", "about": "Part of a network of reactions for the thermal atomic layer deposition of Rh on itself. The slab was cut from the crystal at rev-vdW-DF2's lattice (a = 3.811 Å), and is 7.6 Å thick, with its lowest 60% of atoms held. In rev-vdW-DF2 its surface energy is 14% above that of the lowest face that was tried, (111). In rev-vdW-DF2's tests of this slab with Cl, CO and an adatom, a finer k-mesh than the energies' moved an energy of adsorption by up to 0.01 eV (0.6%), a wider cell (where the site was the same) by 0.007 eV (0.4%), and more held layers by 0.02 eV (1.1%), where the percentages are of those energies' mean size.", "method": "Plane-wave PAW DFT in our DFT code. rev-vdW-DF2 made the structures and vibrations, from starts that learned potentials proposed, and r²SCAN+rVV10, optB88-vdW and RPBE are single points on those structures. optB88-vdW is close kin to rev-vdW-DF2, so their agreement shows little, and RPBE has no dispersion, so it binds large fragments too weakly. A star marks what is adsorbed. Each fragment is alone in its cell on a clean face, where a film that grows is crowded and rough. Energies are electronic, with no zero-point energy unless they say so. The slab is Rh80, with its lowest 48 atoms held, in a cell of 1.16 nm² by 22.5 Å, with a dipole correction. Its k-mesh is 2×2 shifted for structures and 3×3 for energies, which are extrapolated from a Gaussian smearing of 0.2 eV. Each energy had a search for lower electronic states. rev-vdW-DF2's also tested for a magnet, and the other methods have spin only where it found one. Wavenumbers are with the slab held still, so by the reduced mass the stretch of a bond to one of its atoms is too low, by up to about half where that atom is much the lighter. Reactants and products are each at their lowest found, and apart, from runs that aren't among those timed here. Atoms count as bonded within 1.22 times the sum of their covalent radii plus 0.1 Å, and hollows of different stacking aren't told apart.", "search": "The learned potential PET-MAD began 18 scans and 40 guesses with the bonds half made, and refined the lowest, which it also tried at 24 other places. Another learned potential climbed from 32 copies of the lowest tops. DFT tried 1 of the lowest paths, and a lower one may exist. Moves between sites and conformers are taken to be faster than the step. One calculator jumped between all these structures, which is the likely cause of any warning on its trajectory's energy.", "known_errors": ["Against 15 barriers of small molecules on Ru, Rh, Ir and NiAl, derived from measurements (three are those of functionals that match molecular beams, one of them RPBE), the mean absolute error was 0.41 eV (46% of the mean size) in rev-vdW-DF2, 0.50 (55%) in r²SCAN+rVV10, 0.35 (39%) in optB88-vdW and 0.16 (18%) in RPBE. On average rev-vdW-DF2 put the 7 from the gas 0.56 eV (77%) too low, the 5 splittings on the surface 0.29 eV (31%) too low and the 3 recombinations 0.28 eV (22%) too high. In rev-vdW-DF2, 29 differences between them of over 0.2 eV (0.87 on average) were 58% off, and 86% had the right sign. So rev-vdW-DF2 missed our pass mark (0.2 eV and 25%, with differences under 50% off and 85% right in sign). RPBE met it. Trends between faces are barely tested. No measured case had a halogen, a precursor or a large ligand, or was on Mo or a silicide.", "A random 162 steps were searched again on PET-MAD alone, about three times as hard and from another seed. In rev-vdW-DF2 its top was over 0.1 eV lower (about 14% of a typical barrier) in 24, and that much higher in 11. Only 10 of the lower ones were converged saddles that lead to the products, and those were at most 0.5 eV lower.", "As a test of the program alone, VASP made r²SCAN+rVV10 single points on the same structures for 1099 steps of smaller fragments without spin. Its barriers differed from our DFT code's by a mean 0.004 eV (0.6% of their mean size), and by at most 0.03."], "outcome": "The top is a saddle that was converged on DFT's forces, with a negative curvature along its mode. DFT relaxations from its two sides gave the structures before and after it. Those could stop at 0.05 eV/Å, so either may be a shelf and no true minimum.", "top_above_the_reactants_eV": {"rev-vdW-DF2": 1.01, "r²SCAN+rVV10": 1.05, "optB88-vdW": 1.03, "RPBE": 1.08, "range": "0.07 eV, 7% of their mean size (0.04 eV without RPBE)"}, "reaction_energy_eV": {"rev-vdW-DF2": -0.03, "r²SCAN+rVV10": -0.17, "optB88-vdW": 0.12, "RPBE": 0.2, "range": "0.37 eV, 285% of their mean size (0.29 eV without RPBE)", "signs": "differ"}, "rates": {"about": "By transition-state theory, at kT/h over the highest in free energy of the top and the two sides, with no tunnelling, diffusion or count of equivalent paths. Where two fragments meet, a constant is per site, and is to be multiplied by both coverages. The adsorbate's atoms vibrate harmonically on a rigid slab, with imaginary modes and those under 50 cm⁻¹ raised to that, which understates the entropy of what is loosely bound.", "°C": [200, 300, 400], "forward": {"rev-vdW-DF2_zero_point_change_to_the_top_eV": -0.07, "rev-vdW-DF2_prefactor_over_the_top_at_300_°C_per_s": "9.0e+12", "log10_rate_constant_per_s": {"rev-vdW-DF2": [2.9, 4.7, 6.0], "r²SCAN+rVV10": [2.4, 4.3, 5.7], "optB88-vdW": [2.7, 4.5, 5.8], "RPBE": [2.1, 4.0, 5.4], "range": [0.8, 0.7, 0.6], "range_without_RPBE": [0.5, 0.4, 0.3]}}, "backward": {"rev-vdW-DF2_zero_point_change_to_the_top_eV": 0.12, "rev-vdW-DF2_prefactor_over_the_top_at_300_°C_per_s": "2.3e+13", "log10_rate_constant_per_s": {"rev-vdW-DF2": [1.0, 3.2, 4.7], "r²SCAN+rVV10": [-0.9, 1.6, 3.3], "optB88-vdW": [2.4, 4.3, 5.7], "RPBE": [2.7, 4.6, 5.9], "range": [3.6, 3.0, 2.6], "range_without_RPBE": [3.3, 2.7, 2.4]}}}, "in_rev-vdW-DF2": {"apart": {"C2H5*": "C to 2 Rh; H to 1 Rh", "CH2*": "C to 4 Rh; H to 2 Rh", "CH3*": "C to 2 Rh; H to 1 Rh"}, "along_the_path": {"before": {"eV_against_the_top_on_the_structures_mesh": -0.78, "parting_C1–C4_Å": 1.48, "bonded": "C to 1 Rh (×2); H to 1 Rh"}, "top": {"eV_against_the_top_on_the_structures_mesh": 0.0, "parting_C1–C4_Å": 1.97, "bonded": "C to 2 Rh; C to 1 Rh"}, "after": {"eV_against_the_top_on_the_structures_mesh": -0.8, "parting_C1–C4_Å": 2.85, "bonded": "C to 2 Rh (×2); H to 1 Rh"}}, "at_the_top": {"bonds_to_the_slab_Å": {"C1–Rh(s)": [2.09, 2.11], "C4–Rh(s)": [2.19]}, "own_bonds_Å": {"C1–H2": 1.1, "C1–H3": 1.1, "C4–H5": 1.09, "C4–H6": 1.09, "C4–H7": 1.13}, "bader_charge_e": -0.17, "bader_charges_e": {"C1": -0.23, "H2": 0.04, "H3": 0.04, "C4": -0.15, "H5": 0.05, "H6": 0.04, "H7": 0.03}, "work_function_eV": {"clean": 5.37, "with_it": 4.91}, "d_band_centre_of_the_bonded_atoms_when_clean_eV": -1.69, "largest_move_of_a_slab_atom_Å": 0.21, "wavenumbers_cm-1": "534i 33 97 153 207 334 468 625 711 817 927 995 1176 1311 1316 1370 2525 2940 3009 3025 3093", "structure_Å": "C1 0.00 0.00 1.73; H2 0.89 0.31 2.29; H3 -0.93 0.26 2.25; C4 0.09 -1.87 2.35; H5 -0.78 -1.76 3.01; H6 1.04 -1.79 2.88; H7 0.03 -2.91 1.93; Rh(s) 0.03 1.27 0.05; Rh(s) 0.03 -1.43 0.21"}}, "run_times": ["a search for a fragment's poses with the learned potential PET-MAD (87 atoms): 200 s on 16 vCPUs (Intel Xeon).", "a search for a step's saddles with the learned potential PET-MAD (87 atoms): 1,255 s on 16 vCPUs (Intel Xeon).", "rev-vdW-DF2 search for a saddle and its ends in our DFT code, with the learned potential PET-MAD choosing the steps (87 atoms): 513 s on 16 vCPUs (AMD EPYC).", "rev-vdW-DF2 relaxation of a slab in our DFT code (80 atoms): 67 s on 16 vCPUs (Intel Xeon).", "rev-vdW-DF2 single point on a slab in our DFT code, with a search for lower electronic states, 3 runs (80 to 87 atoms): 26 to 531 s each on 16 vCPUs (AMD EPYC).", "r²SCAN+rVV10 single point on a slab in our DFT code, with a search for lower electronic states, 2 runs (80 to 87 atoms): 245 to 309 s each on 16 vCPUs (AMD EPYC, Intel Xeon).", "optB88-vdW single point on a slab in our DFT code, with a search for lower electronic states, 2 runs (80 to 87 atoms): 98 to 121 s each on 16 vCPUs (AMD EPYC, Intel Xeon).", "RPBE single point on a slab in our DFT code, with a search for lower electronic states, 2 runs (80 to 87 atoms): 41 to 47 s each on 16 vCPUs (AMD EPYC, Intel Xeon).", "searches for saddles and their ends with a learned potential, and not DFT (87 atoms): 24 s on one shared H100.", "rev-vdW-DF2 force constants of an adsorbate by finite differences in our DFT code, 2 runs (87 atoms): 389 to 875 s each on 16 vCPUs (AMD EPYC, Intel Xeon)."]}